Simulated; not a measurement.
{"material": "amorphous Sn₀.₉Hf₀.₁O₁.₂₂N₀.₅₂ on GaN", "family": "amorphous insulators on GaN and silicon carbide", "design": {"channel": "GaN", "host": "Sn", "guest": "Hf", "share": 0.1, "nitrogen": 0.3}, "what": "one periodic stack of amorphous Sn₀.₉Hf₀.₁O₁.₂₂N₀.₅₂ and GaN(0001), with two interfaces", "formula": "Ga120Hf4Sn38H18N144O57", "method": "Quenched from the melt with the learned potential PET-MAD, and partly relaxed in r²SCAN with the channel's inner planes held. The barriers use this stack's line-up, HSE06 edges for the channel, and dielectric-dependent PBE0 edges for the vibrating glass. The channel is two mirrored halves, whose backs are capped with hydrogen and face each other across a gap.", "check_against_measurements": {"summary": "Barriers for holes were compared with 18 photoemission values from three groups, mostly of simple oxides on GaN. A change of insulator within one group's values was 0.63 eV off, against 1.03 eV for predicting no change, but among the metal oxides alone it was hardly better than predicting no change. Barriers for electrons failed the same check (1.6 eV off, no better than no change), and oxynitrides, the interface's own dipole and the other properties are unchecked.", "properties": {"barrier for holes": {"bar": "missed, with an error in a change of 0.63 eV, where 0.5 was allowed and predicting no change gives 1.03", "least_change_taken_as_resolved": "0.65 eV"}}, "failed": {"barrier for electrons": "an error in a change of 1.63 eV, against a bar of 0.50 and 1.60 for predicting no change"}}, "caveats": ["The hybrid's gaps of these glasses can miss those of real films by about 2 eV either way. Silica's is 9.9 eV against a measured 8.9 (Afanas'ev and Stesmans, 2000), and MgO's barriers on GaN are 2.3 eV for holes and 0.1 for electrons, against a measured 1.2 and 2.8 (Supardan and colleagues, 2019)."], "caution": "Some of these results are doubtful; see the notes after them.", "quench_ps": 14.1, "barriers_ev": {"electrons": -0.104, "holes": -0.548}, "r2scan_gap_at_one_k_point_ev": 0.996, "largest_force_left_ev_angstrom": 0.102, "structure_from_learned_potential": {"lattice_angstrom": [[9.567, 5.524, 0.0], [-9.567, 5.524, 0.0], [0.0, 0.0, 47.155]], "sites_fractional": [["Ga", 0.9901, 0.498, 0.5942], ["Ga", 0.1671, 0.8287, 0.5966], ["Ga", 0.0018, 0.9922, 0.5966], ["Ga", 0.1647, 0.3246, 0.592], ["Ga", 0.3254, 0.6565, 0.5928], ["Ga", 0.3371, 0.165, 0.5965], ["Ga", 0.4957, 0.4962, 0.5938], ["Ga", 0.6667, 0.8326, 0.5944], ["Ga", 0.5027, 0.9957, 0.5951], ["Ga", 0.6658, 0.3297, 0.5919], ["Ga", 0.8206, 0.659, 0.5983], ["Ga", 0.8337, 0.1623, 0.5983], ["N", 0.1616, 0.663, 0.581], ["N", 0.3337, 0.9973, 0.5821], ["N", 0.1679, 0.1587, 0.5815], ["N", 0.3288, 0.494, 0.5797], ["N", 0.4959, 0.8254, 0.5815], ["N", 0.4975, 0.3305, 0.5809], ["N", 0.6612, 0.6646, 0.5811], ["N", 0.8362, 0.998, 0.5822], ["N", 0.6694, 0.1618, 0.581], ["N", 0.8283, 0.5, 0.5804], ["N", 0.996, 0.8223, 0.583], ["N", 0.9972, 0.3305, 0.5821], ["Ga", 0.1656, 0.6668, 0.5398], ["Ga", 0.3331, 0.9996, 0.5406], ["Ga", 0.1668, 0.1645, 0.54], ["Ga", 0.3331, 0.4996, 0.539], ["Ga", 0.5, 0.8326, 0.54], ["Ga", 0.499, 0.3326, 0.5397], ["Ga", 0.6669, 0.6667, 0.5401], ["Ga", 0.8344, 0.0005, 0.5407], ["Ga", 0.6677, 0.1654, 0.54], ["Ga", 0.8331, 0.5013, 0.5397], ["Ga", 0.9992, 0.8311, 0.5412], ["Ga", 0.9985, 0.3325, 0.5404], ["N", 0.0, 0.5, 0.5264], ["N", 0.1667, 0.8333, 0.5264], ["N", 0.0, 0.0, 0.5264], ["N", 0.1667, 0.3333, 0.5264], ["N", 0.3333, 0.6667, 0.5264], ["N", 0.3333, 0.1667, 0.5264], ["N", 0.5, 0.5, 0.5264], ["N", 0.6667, 0.8333, 0.5264], ["N", 0.5, 0.0, 0.5264], ["N", 0.6667, 0.3333, 0.5264], ["N", 0.8333, 0.6667, 0.5264], ["N", 0.8333, 0.1667, 0.5264], ["Ga", 0.0, 0.5, 0.4848], ["Ga", 0.1667, 0.8333, 0.4848], ["Ga", 0.0, 0.0, 0.4848], ["Ga", 0.1667, 0.3333, 0.4848], ["Ga", 0.3333, 0.6667, 0.4848], ["Ga", 0.3333, 0.1667, 0.4848], ["Ga", 0.5, 0.5, 0.4848], ["Ga", 0.6667, 0.8333, 0.4848], ["Ga", 0.5, 0.0, 0.4848], ["Ga", 0.6667, 0.3333, 0.4848], ["Ga", 0.8333, 0.6667, 0.4848], ["Ga", 0.8333, 0.1667, 0.4848], ["N", 0.1667, 0.6667, 0.4713], ["N", 0.3333, 1.0, 0.4713], ["N", 0.1667, 0.1667, 0.4713], ["N", 0.3333, 0.5, 0.4713], ["N", 0.5, 0.8333, 0.4713], ["N", 0.5, 0.3333, 0.4713], ["N", 0.6667, 0.6667, 0.4713], ["N", 0.8333, 1.0, 0.4713], ["N", 0.6667, 0.1667, 0.4713], ["N", 0.8333, 0.5, 0.4713], ["N", 0.0, 0.8333, 0.4713], ["N", 1.0, 0.3333, 0.4713], ["Ga", 0.1667, 0.6667, 0.4298], ["Ga", 0.3333, 1.0, 0.4298], ["Ga", 0.1667, 0.1667, 0.4298], ["Ga", 0.3333, 0.5, 0.4298], ["Ga", 0.5, 0.8333, 0.4298], ["Ga", 0.5, 0.3333, 0.4298], ["Ga", 0.6667, 0.6667, 0.4298], ["Ga", 0.8333, 1.0, 0.4298], ["Ga", 0.6667, 0.1667, 0.4298], ["Ga", 0.8333, 0.5, 0.4298], ["Ga", 0.0, 0.8333, 0.4298], ["Ga", 1.0, 0.3333, 0.4298], ["N", 0.0, 0.5, 0.4162], ["N", 0.1667, 0.8333, 0.4162], ["N", 0.0, 0.0, 0.4162], ["N", 0.1667, 0.3333, 0.4162], ["N", 0.3333, 0.6667, 0.4162], ["N", 0.3333, 0.1667, 0.4162], ["N", 0.5, 0.5, 0.4162], ["N", 0.6667, 0.8333, 0.4162], ["N", 0.5, 0.0, 0.4162], ["N", 0.6667, 0.3333, 0.4162], ["N", 0.8333, 0.6667, 0.4162], ["N", 0.8333, 0.1667, 0.4162], ["Ga", 0.0, 0.5, 0.3747], ["Ga", 0.1667, 0.8333, 0.3747], ["Ga", 0.0, 0.0, 0.3747], ["Ga", 0.1667, 0.3333, 0.3747], ["Ga", 0.3333, 0.6667, 0.3747], ["Ga", 0.3333, 0.1667, 0.3747], ["Ga", 0.5, 0.5, 0.3747], ["Ga", 0.6667, 0.8333, 0.3747], ["Ga", 0.5, 0.0, 0.3747], ["Ga", 0.6667, 0.3333, 0.3747], ["Ga", 0.8333, 0.6667, 0.3747], ["Ga", 0.8333, 0.1667, 0.3747], ["N", 0.1667, 0.6667, 0.3611], ["N", 0.3333, 1.0, 0.3611], ["N", 0.1667, 0.1667, 0.3611], ["N", 0.3333, 0.5, 0.3611], ["N", 0.5, 0.8333, 0.3611], ["N", 0.5, 0.3333, 0.3611], ["N", 0.6667, 0.6667, 0.3611], ["N", 0.8333, 1.0, 0.3611], ["N", 0.6667, 0.1667, 0.3611], ["N", 0.8333, 0.5, 0.3611], ["N", 0.0, 0.8333, 0.3611], ["N", 1.0, 0.3333, 0.3611], ["H", 0.3333, 1.0, 0.3395], ["H", 0.1667, 0.1667, 0.3395], ["H", 0.3333, 0.5, 0.3395], ["H", 0.5, 0.8333, 0.3395], ["H", 0.6667, 0.6667, 0.3395], ["H", 0.6667, 0.1667, 0.3395], ["H", 0.8333, 0.5, 0.3395], ["H", 0.0, 0.8333, 0.3395], ["H", 1.0, 0.3333, 0.3395], ["Ga", 0.9958, 0.5001, 0.0011], ["Ga", 0.1616, 0.8329, 0.0007], ["Ga", 0.9961, 0.0006, 0.0002], ["Ga", 0.1636, 0.3327, 0.0011], ["Ga", 0.3299, 0.6668, 0.0012], ["Ga", 0.3299, 0.1664, 0.9996], ["Ga", 0.4968, 0.4999, 0.0017], ["Ga", 0.6637, 0.8335, 0.9983], ["Ga", 0.495, 0.9985, 0.0003], ["Ga", 0.6605, 0.3315, 0.9992], ["Ga", 0.8305, 0.6668, 0.0], ["Ga", 0.8286, 0.1653, 0.0009], ["N", 0.1618, 0.6649, 0.0146], ["N", 0.3302, 0.9999, 0.0138], ["N", 0.1621, 0.1656, 0.0138], ["N", 0.33, 0.4991, 0.0145], ["N", 0.4988, 0.8339, 0.0138], ["N", 0.4973, 0.3334, 0.0142], ["N", 0.6644, 0.668, 0.0134], ["N", 0.829, 0.9996, 0.0135], ["N", 0.6628, 0.1664, 0.0135], ["N", 0.8282, 0.4988, 0.0134], ["N", 0.994, 0.8339, 0.0141], ["N", 0.9951, 0.3323, 0.0138], ["Ga", 0.1663, 0.6666, 0.0554], ["Ga", 0.3332, 0.0002, 0.0549], ["Ga", 0.1663, 0.1663, 0.055], ["Ga", 0.333, 0.5, 0.0554], ["Ga", 0.5005, 0.8337, 0.0549], ["Ga", 0.4998, 0.3331, 0.0551], ["Ga", 0.6668, 0.6675, 0.0548], ["Ga", 0.8326, 0.9994, 0.0548], ["Ga", 0.6661, 0.1668, 0.0549], ["Ga", 0.8324, 0.4998, 0.0549], ["Ga", 0.9993, 0.8334, 0.0551], ["Ga", 0.9995, 0.3333, 0.0552], ["N", 0.0, 0.5, 0.0686], ["N", 0.1667, 0.8333, 0.0686], ["N", 0.0, 0.0, 0.0686], ["N", 0.1667, 0.3333, 0.0686], ["N", 0.3333, 0.6667, 0.0686], ["N", 0.3333, 0.1667, 0.0686], ["N", 0.5, 0.5, 0.0686], ["N", 0.6667, 0.8333, 0.0686], ["N", 0.5, 0.0, 0.0686], ["N", 0.6667, 0.3333, 0.0686], ["N", 0.8333, 0.6667, 0.0686], ["N", 0.8333, 0.1667, 0.0686], ["Ga", 0.0, 0.5, 0.1102], ["Ga", 0.1667, 0.8333, 0.1102], ["Ga", 0.0, 0.0, 0.1102], ["Ga", 0.1667, 0.3333, 0.1102], ["Ga", 0.3333, 0.6667, 0.1102], ["Ga", 0.3333, 0.1667, 0.1102], ["Ga", 0.5, 0.5, 0.1102], ["Ga", 0.6667, 0.8333, 0.1102], ["Ga", 0.5, 0.0, 0.1102], ["Ga", 0.6667, 0.3333, 0.1102], ["Ga", 0.8333, 0.6667, 0.1102], ["Ga", 0.8333, 0.1667, 0.1102], ["N", 0.1667, 0.6667, 0.1237], ["N", 0.3333, 1.0, 0.1237], ["N", 0.1667, 0.1667, 0.1237], ["N", 0.3333, 0.5, 0.1237], ["N", 0.5, 0.8333, 0.1237], ["N", 0.5, 0.3333, 0.1237], ["N", 0.6667, 0.6667, 0.1237], ["N", 0.8333, 1.0, 0.1237], ["N", 0.6667, 0.1667, 0.1237], ["N", 0.8333, 0.5, 0.1237], ["N", 0.0, 0.8333, 0.1237], ["N", 1.0, 0.3333, 0.1237], ["Ga", 0.1667, 0.6667, 0.1652], ["Ga", 0.3333, 1.0, 0.1652], ["Ga", 0.1667, 0.1667, 0.1652], ["Ga", 0.3333, 0.5, 0.1652], ["Ga", 0.5, 0.8333, 0.1652], ["Ga", 0.5, 0.3333, 0.1652], ["Ga", 0.6667, 0.6667, 0.1652], ["Ga", 0.8333, 1.0, 0.1652], ["Ga", 0.6667, 0.1667, 0.1652], ["Ga", 0.8333, 0.5, 0.1652], ["Ga", 0.0, 0.8333, 0.1652], ["Ga", 1.0, 0.3333, 0.1652], ["N", 0.0, 0.5, 0.1788], ["N", 0.1667, 0.8333, 0.1788], ["N", 0.0, 0.0, 0.1788], ["N", 0.1667, 0.3333, 0.1788], ["N", 0.3333, 0.6667, 0.1788], ["N", 0.3333, 0.1667, 0.1788], ["N", 0.5, 0.5, 0.1788], ["N", 0.6667, 0.8333, 0.1788], ["N", 0.5, 0.0, 0.1788], ["N", 0.6667, 0.3333, 0.1788], ["N", 0.8333, 0.6667, 0.1788], ["N", 0.8333, 0.1667, 0.1788], ["Ga", 0.0, 0.5, 0.2203], ["Ga", 0.1667, 0.8333, 0.2203], ["Ga", 0.0, 0.0, 0.2203], ["Ga", 0.1667, 0.3333, 0.2203], ["Ga", 0.3333, 0.6667, 0.2203], ["Ga", 0.3333, 0.1667, 0.2203], ["Ga", 0.5, 0.5, 0.2203], ["Ga", 0.6667, 0.8333, 0.2203], ["Ga", 0.5, 0.0, 0.2203], ["Ga", 0.6667, 0.3333, 0.2203], ["Ga", 0.8333, 0.6667, 0.2203], ["Ga", 0.8333, 0.1667, 0.2203], ["N", 0.1667, 0.6667, 0.2339], ["N", 0.3333, 1.0, 0.2339], ["N", 0.1667, 0.1667, 0.2339], ["N", 0.3333, 0.5, 0.2339], ["N", 0.5, 0.8333, 0.2339], ["N", 0.5, 0.3333, 0.2339], ["N", 0.6667, 0.6667, 0.2339], ["N", 0.8333, 1.0, 0.2339], ["N", 0.6667, 0.1667, 0.2339], ["N", 0.8333, 0.5, 0.2339], ["N", 0.0, 0.8333, 0.2339], ["N", 1.0, 0.3333, 0.2339], ["H", 0.3333, 1.0, 0.2555], ["H", 0.1667, 0.1667, 0.2555], ["H", 0.3333, 0.5, 0.2555], ["H", 0.5, 0.8333, 0.2555], ["H", 0.6667, 0.6667, 0.2555], ["H", 0.6667, 0.1667, 0.2555], ["H", 0.8333, 0.5, 0.2555], ["H", 0.0, 0.8333, 0.2555], ["H", 1.0, 0.3333, 0.2555], ["O", 0.851, 0.1503, 0.6373], ["O", 0.4093, 0.8462, 0.7453], ["O", 0.8678, 0.5622, 0.6953], ["Sn", 0.8063, 0.4839, 0.6561], ["N", 0.6512, 0.328, 0.9587], ["N", 0.4768, 0.6672, 0.9125], ["Sn", 0.7965, 0.6716, 0.7169], ["Sn", 0.9939, 0.3297, 0.9358], ["N", 0.5577, 0.1411, 0.7453], ["Sn", 0.5278, 0.1542, 0.6537], ["Sn", 0.6088, 0.6481, 0.6571], ["N", 0.6647, 0.8367, 0.9577], ["Sn", 0.8324, 0.0025, 0.9325], ["Sn", 0.0163, 0.2579, 0.7104], ["N", 0.3275, 0.6689, 0.9615], ["O", 0.2506, 0.1576, 0.796], ["O", 0.7696, 0.7924, 0.8211], ["Sn", 0.6574, 0.6719, 0.9334], ["Sn", 0.3012, 0.8951, 0.7185], ["Sn", 0.3868, 0.6805, 0.7705], ["N", 0.3524, 0.1727, 0.6387], ["O", 0.2107, 0.1529, 0.6859], ["O", 0.2566, 0.0157, 0.744], ["Hf", 0.5544, 0.4681, 0.8719], ["O", 0.695, 0.4714, 0.7372], ["Sn", 0.0992, 0.0277, 0.7219], ["O", 0.037, 0.111, 0.8401], ["N", 0.5861, 0.8351, 0.7836], ["O", 0.6802, 0.8339, 0.6344], ["Sn", 0.4873, 0.8343, 0.9362], ["O", 0.6679, 0.317, 0.6306], ["Sn", 0.0552, 0.2592, 0.8708], ["O", 0.1565, 0.3543, 0.9622], ["Sn", 0.8532, 0.9874, 0.6553], ["O", 0.9893, 0.8136, 0.8543], ["O", 0.7865, 0.6245, 0.7871], ["O", 0.7453, 0.1712, 0.7968], ["O", 0.4614, 0.4833, 0.6867], ["O", 0.4157, 0.3249, 0.7567], ["O", 0.9375, 0.8485, 0.7391], ["O", 0.982, 0.4915, 0.9605], ["O", 0.9958, 0.6633, 0.9147], ["O", 0.3245, 0.1814, 0.9619], ["O", 0.8308, 0.167, 0.9602], ["O", 0.671, 0.684, 0.7478], ["Sn", 0.5715, 0.7406, 0.8238], ["Sn", 0.1005, 0.4986, 0.8272], ["Sn", 0.4128, 0.1557, 0.7742], ["N", 0.7569, 0.6136, 0.6363], ["O", 0.169, 0.324, 0.6317], ["N", 0.2159, 0.4489, 0.858], ["Sn", 0.1749, 0.9909, 0.6574], ["O", 0.1021, 0.3425, 0.7951], ["Hf", 0.2401, 0.3322, 0.7683], ["O", 0.6544, 0.0062, 0.9152], ["N", 0.1083, 0.1988, 0.7398], ["O", 0.4284, 0.0029, 0.7966], ["O", 0.8893, 0.0304, 0.7796], ["O", 0.7543, 0.7694, 0.6861], ["O", 0.4082, 0.2829, 0.861], ["O", 0.154, 0.5029, 0.9174], ["Sn", 0.3508, 0.6507, 0.8753], ["Sn", 0.1318, 0.804, 0.8792], ["O", 0.0127, 0.8545, 0.7991], ["O", 0.3988, 0.9947, 0.6826], ["Sn", 0.326, 0.8332, 0.8257], ["O", 0.4565, 0.4927, 0.6324], ["N", 0.9241, 0.51, 0.8169], ["O", 0.8268, 0.3343, 0.9162], ["O", 0.5173, 0.607, 0.8569], ["Hf", 0.3693, 0.8168, 0.6564], ["O", 0.6606, 0.2964, 0.6826], ["Sn", 0.709, 0.3098, 0.7238], ["O", 0.8424, 0.8345, 0.9157], ["Sn", 0.7427, 0.3247, 0.8241], ["N", 0.4784, 0.823, 0.8488], ["N", 0.1372, 0.8145, 0.9622], ["O", 0.314, 0.7962, 0.9096], ["Sn", 0.8269, 0.8287, 0.7773], ["N", 0.3081, 0.5167, 0.7438], ["O", 0.4928, 0.5036, 0.9617], ["Sn", 0.1148, 0.4581, 0.6486], ["N", 0.2447, 0.662, 0.7998], ["O", 0.882, 0.3024, 0.7269], ["O", 0.2624, 0.7202, 0.6954], ["O", 0.3542, 0.3684, 0.9129], ["N", 0.1741, 0.4082, 0.685], ["Sn", 0.3238, 0.4993, 0.9377], ["N", 0.009, 0.9758, 0.6364], ["Sn", 0.4424, 0.1303, 0.8684], ["Sn", 0.3476, 0.5818, 0.7034], ["O", 0.1512, 0.9539, 0.9046], ["O", 0.1236, 0.8899, 0.6964], ["O", 0.8181, 0.6585, 0.9598], ["O", 0.5091, 0.0022, 0.9607], ["O", 0.2869, 0.6363, 0.6324], ["O", 0.9207, 0.0637, 0.6945], ["O", 0.4805, 0.7254, 0.6753], ["Sn", 0.8777, 0.6666, 0.8254], ["N", 0.9825, 0.1752, 0.9102], ["O", 0.5891, 0.3272, 0.7964], ["O", 0.2036, 0.843, 0.6368], ["O", 0.628, 0.1933, 0.8542], ["N", 0.6489, 0.4996, 0.9133], ["N", 0.5152, 0.9856, 0.6346], ["Sn", 0.5912, 0.0144, 0.7723], ["N", 0.1825, 0.6794, 0.8572], ["O", 0.473, 0.5588, 0.7951], ["N", 0.9242, 0.2862, 0.8426], ["O", 0.7114, 0.5047, 0.8475], ["N", 0.9726, 0.4965, 0.6346], ["N", 0.2734, 0.9692, 0.8488], ["Hf", 0.5935, 0.4947, 0.7732], ["Sn", 0.0236, 0.8652, 0.9369], ["Sn", 0.925, 0.1683, 0.809], ["O", 0.4952, 0.1717, 0.9103], ["Sn", 0.1283, 0.0066, 0.826], ["O", 0.9812, 0.9945, 0.9606], ["Sn", 0.8156, 0.4984, 0.9339], ["Sn", 0.6491, 0.1659, 0.9347], ["Sn", 0.3191, 0.3285, 0.6601], ["Sn", 0.1644, 0.6749, 0.9397], ["Sn", 0.4709, 0.316, 0.9369]]}, "structure_after_r2scan": {"lattice_angstrom": [[9.567, 5.524, 0.0], [-9.567, 5.524, 0.0], [0.0, 0.0, 47.155]], "sites_fractional": [["Ga", 0.9935, 0.4974, 0.5944], ["Ga", 0.1702, 0.8298, 0.5971], ["Ga", 0.0038, 0.9932, 0.5969], ["Ga", 0.1666, 0.3256, 0.5924], ["Ga", 0.3293, 0.6589, 0.5927], ["Ga", 0.3402, 0.1662, 0.5968], ["Ga", 0.4979, 0.4973, 0.5935], ["Ga", 0.6696, 0.8336, 0.5939], ["Ga", 0.5049, 0.997, 0.5951], ["Ga", 0.6684, 0.3303, 0.592], ["Ga", 0.8234, 0.6596, 0.5977], ["Ga", 0.8355, 0.1616, 0.5979], ["N", 0.1643, 0.664, 0.5813], ["N", 0.3352, 0.9981, 0.5823], ["N", 0.1706, 0.1601, 0.5819], ["N", 0.3306, 0.495, 0.5798], ["N", 0.4986, 0.827, 0.5814], ["N", 0.5, 0.3314, 0.5811], ["N", 0.6635, 0.6649, 0.5809], ["N", 0.839, 0.9984, 0.5818], ["N", 0.6713, 0.1627, 0.581], ["N", 0.8317, 0.5001, 0.5805], ["N", 0.9994, 0.824, 0.5832], ["N", 0.9994, 0.3304, 0.582], ["Ga", 0.1658, 0.6671, 0.54], ["Ga", 0.3333, 0.9998, 0.5407], ["Ga", 0.1672, 0.1647, 0.5402], ["Ga", 0.3332, 0.4996, 0.539], ["Ga", 0.5002, 0.8329, 0.5399], ["Ga", 0.4992, 0.3326, 0.5397], ["Ga", 0.667, 0.6667, 0.5399], ["Ga", 0.8349, 0.0007, 0.5405], ["Ga", 0.6679, 0.1655, 0.54], ["Ga", 0.8336, 0.5013, 0.5397], ["Ga", 0.9998, 0.8316, 0.5413], ["Ga", 0.9989, 0.3325, 0.5403], ["N", 0.0, 0.5, 0.5264], ["N", 0.1667, 0.8333, 0.5264], ["N", 0.0, 0.0, 0.5264], ["N", 0.1667, 0.3333, 0.5264], ["N", 0.3333, 0.6667, 0.5264], ["N", 0.3333, 0.1667, 0.5264], ["N", 0.5, 0.5, 0.5264], ["N", 0.6667, 0.8333, 0.5264], ["N", 0.5, 0.0, 0.5264], ["N", 0.6667, 0.3333, 0.5264], ["N", 0.8333, 0.6667, 0.5264], ["N", 0.8333, 0.1667, 0.5264], ["Ga", 0.0, 0.5, 0.4848], ["Ga", 0.1667, 0.8333, 0.4848], ["Ga", 0.0, 0.0, 0.4848], ["Ga", 0.1667, 0.3333, 0.4848], ["Ga", 0.3333, 0.6667, 0.4848], ["Ga", 0.3333, 0.1667, 0.4848], ["Ga", 0.5, 0.5, 0.4848], ["Ga", 0.6667, 0.8333, 0.4848], ["Ga", 0.5, 0.0, 0.4848], ["Ga", 0.6667, 0.3333, 0.4848], ["Ga", 0.8333, 0.6667, 0.4848], ["Ga", 0.8333, 0.1667, 0.4848], ["N", 0.1667, 0.6667, 0.4713], ["N", 0.3333, 1.0, 0.4713], ["N", 0.1667, 0.1667, 0.4713], ["N", 0.3333, 0.5, 0.4713], ["N", 0.5, 0.8333, 0.4713], ["N", 0.5, 0.3333, 0.4713], ["N", 0.6667, 0.6667, 0.4713], ["N", 0.8333, 1.0, 0.4713], ["N", 0.6667, 0.1667, 0.4713], ["N", 0.8333, 0.5, 0.4713], ["N", 0.0, 0.8333, 0.4713], ["N", 1.0, 0.3333, 0.4713], ["Ga", 0.1667, 0.6667, 0.4298], ["Ga", 0.3333, 1.0, 0.4298], ["Ga", 0.1667, 0.1667, 0.4298], ["Ga", 0.3333, 0.5, 0.4298], ["Ga", 0.5, 0.8333, 0.4298], ["Ga", 0.5, 0.3333, 0.4298], ["Ga", 0.6667, 0.6667, 0.4298], ["Ga", 0.8333, 1.0, 0.4298], ["Ga", 0.6667, 0.1667, 0.4298], ["Ga", 0.8333, 0.5, 0.4298], ["Ga", 0.0, 0.8333, 0.4298], ["Ga", 1.0, 0.3333, 0.4298], ["N", 0.0, 0.5, 0.4162], ["N", 0.1667, 0.8333, 0.4162], ["N", 0.0, 0.0, 0.4162], ["N", 0.1667, 0.3333, 0.4162], ["N", 0.3333, 0.6667, 0.4162], ["N", 0.3333, 0.1667, 0.4162], ["N", 0.5, 0.5, 0.4162], ["N", 0.6667, 0.8333, 0.4162], ["N", 0.5, 0.0, 0.4162], ["N", 0.6667, 0.3333, 0.4162], ["N", 0.8333, 0.6667, 0.4162], ["N", 0.8333, 0.1667, 0.4162], ["Ga", 0.0, 0.5, 0.3747], ["Ga", 0.1667, 0.8333, 0.3747], ["Ga", 0.0, 0.0, 0.3747], ["Ga", 0.1667, 0.3333, 0.3747], ["Ga", 0.3333, 0.6667, 0.3747], ["Ga", 0.3333, 0.1667, 0.3747], ["Ga", 0.5, 0.5, 0.3747], ["Ga", 0.6667, 0.8333, 0.3747], ["Ga", 0.5, 0.0, 0.3747], ["Ga", 0.6667, 0.3333, 0.3747], ["Ga", 0.8333, 0.6667, 0.3747], ["Ga", 0.8333, 0.1667, 0.3747], ["N", 0.1667, 0.6667, 0.3611], ["N", 0.3333, 1.0, 0.3611], ["N", 0.1667, 0.1667, 0.3611], ["N", 0.3333, 0.5, 0.3611], ["N", 0.5, 0.8333, 0.3611], ["N", 0.5, 0.3333, 0.3611], ["N", 0.6667, 0.6667, 0.3611], ["N", 0.8333, 1.0, 0.3611], ["N", 0.6667, 0.1667, 0.3611], ["N", 0.8333, 0.5, 0.3611], ["N", 0.0, 0.8333, 0.3611], ["N", 1.0, 0.3333, 0.3611], ["H", 0.3333, 1.0, 0.3395], ["H", 0.1667, 0.1667, 0.3395], ["H", 0.3333, 0.5, 0.3395], ["H", 0.5, 0.8333, 0.3395], ["H", 0.6667, 0.6667, 0.3395], ["H", 0.6667, 0.1667, 0.3395], ["H", 0.8333, 0.5, 0.3395], ["H", 0.0, 0.8333, 0.3395], ["H", 1.0, 0.3333, 0.3395], ["Ga", 0.9995, 0.5039, 0.0013], ["Ga", 0.1648, 0.8374, 0.0005], ["Ga", 0.9998, 0.0043, 0.9996], ["Ga", 0.167, 0.3368, 0.0009], ["Ga", 0.3339, 0.6712, 0.001], ["Ga", 0.3345, 0.1706, 0.9989], ["Ga", 0.5009, 0.5041, 0.0013], ["Ga", 0.6679, 0.8381, 0.998], ["Ga", 0.499, 0.0032, 0.0003], ["Ga", 0.6641, 0.3363, 0.999], ["Ga", 0.8341, 0.6712, 0.9999], ["Ga", 0.8327, 0.1695, 0.0008], ["N", 0.1656, 0.6689, 0.0144], ["N", 0.334, 0.004, 0.0137], ["N", 0.1662, 0.1694, 0.0132], ["N", 0.334, 0.503, 0.0141], ["N", 0.5029, 0.8382, 0.0136], ["N", 0.5008, 0.3377, 0.0139], ["N", 0.6679, 0.6721, 0.0132], ["N", 0.8331, 0.0037, 0.0132], ["N", 0.667, 0.171, 0.0133], ["N", 0.8319, 0.5031, 0.0132], ["N", 0.9971, 0.8378, 0.014], ["N", 0.9987, 0.336, 0.0137], ["Ga", 0.1667, 0.6672, 0.0553], ["Ga", 0.3336, 0.0008, 0.0548], ["Ga", 0.1668, 0.1666, 0.0547], ["Ga", 0.3336, 0.5004, 0.0553], ["Ga", 0.501, 0.8343, 0.0548], ["Ga", 0.5, 0.3335, 0.0549], ["Ga", 0.6672, 0.6679, 0.0547], ["Ga", 0.8332, 0.9999, 0.0547], ["Ga", 0.6665, 0.1673, 0.0548], ["Ga", 0.8327, 0.5003, 0.0548], ["Ga", 0.9995, 0.834, 0.055], ["Ga", 0.9999, 0.3336, 0.0552], ["N", 0.0, 0.5, 0.0686], ["N", 0.1667, 0.8333, 0.0686], ["N", 0.0, 0.0, 0.0686], ["N", 0.1667, 0.3333, 0.0686], ["N", 0.3333, 0.6667, 0.0686], ["N", 0.3333, 0.1667, 0.0686], ["N", 0.5, 0.5, 0.0686], ["N", 0.6667, 0.8333, 0.0686], ["N", 0.5, 0.0, 0.0686], ["N", 0.6667, 0.3333, 0.0686], ["N", 0.8333, 0.6667, 0.0686], ["N", 0.8333, 0.1667, 0.0686], ["Ga", 0.0, 0.5, 0.1102], ["Ga", 0.1667, 0.8333, 0.1102], ["Ga", 0.0, 0.0, 0.1102], ["Ga", 0.1667, 0.3333, 0.1102], ["Ga", 0.3333, 0.6667, 0.1102], ["Ga", 0.3333, 0.1667, 0.1102], ["Ga", 0.5, 0.5, 0.1102], ["Ga", 0.6667, 0.8333, 0.1102], ["Ga", 0.5, 0.0, 0.1102], ["Ga", 0.6667, 0.3333, 0.1102], ["Ga", 0.8333, 0.6667, 0.1102], ["Ga", 0.8333, 0.1667, 0.1102], ["N", 0.1667, 0.6667, 0.1237], ["N", 0.3333, 1.0, 0.1237], ["N", 0.1667, 0.1667, 0.1237], ["N", 0.3333, 0.5, 0.1237], ["N", 0.5, 0.8333, 0.1237], ["N", 0.5, 0.3333, 0.1237], ["N", 0.6667, 0.6667, 0.1237], ["N", 0.8333, 1.0, 0.1237], ["N", 0.6667, 0.1667, 0.1237], ["N", 0.8333, 0.5, 0.1237], ["N", 0.0, 0.8333, 0.1237], ["N", 1.0, 0.3333, 0.1237], ["Ga", 0.1667, 0.6667, 0.1652], ["Ga", 0.3333, 1.0, 0.1652], ["Ga", 0.1667, 0.1667, 0.1652], ["Ga", 0.3333, 0.5, 0.1652], ["Ga", 0.5, 0.8333, 0.1652], ["Ga", 0.5, 0.3333, 0.1652], ["Ga", 0.6667, 0.6667, 0.1652], ["Ga", 0.8333, 1.0, 0.1652], ["Ga", 0.6667, 0.1667, 0.1652], ["Ga", 0.8333, 0.5, 0.1652], ["Ga", 0.0, 0.8333, 0.1652], ["Ga", 1.0, 0.3333, 0.1652], ["N", 0.0, 0.5, 0.1788], ["N", 0.1667, 0.8333, 0.1788], ["N", 0.0, 0.0, 0.1788], ["N", 0.1667, 0.3333, 0.1788], ["N", 0.3333, 0.6667, 0.1788], ["N", 0.3333, 0.1667, 0.1788], ["N", 0.5, 0.5, 0.1788], ["N", 0.6667, 0.8333, 0.1788], ["N", 0.5, 0.0, 0.1788], ["N", 0.6667, 0.3333, 0.1788], ["N", 0.8333, 0.6667, 0.1788], ["N", 0.8333, 0.1667, 0.1788], ["Ga", 0.0, 0.5, 0.2203], ["Ga", 0.1667, 0.8333, 0.2203], ["Ga", 0.0, 0.0, 0.2203], ["Ga", 0.1667, 0.3333, 0.2203], ["Ga", 0.3333, 0.6667, 0.2203], ["Ga", 0.3333, 0.1667, 0.2203], ["Ga", 0.5, 0.5, 0.2203], ["Ga", 0.6667, 0.8333, 0.2203], ["Ga", 0.5, 0.0, 0.2203], ["Ga", 0.6667, 0.3333, 0.2203], ["Ga", 0.8333, 0.6667, 0.2203], ["Ga", 0.8333, 0.1667, 0.2203], ["N", 0.1667, 0.6667, 0.2339], ["N", 0.3333, 1.0, 0.2339], ["N", 0.1667, 0.1667, 0.2339], ["N", 0.3333, 0.5, 0.2339], ["N", 0.5, 0.8333, 0.2339], ["N", 0.5, 0.3333, 0.2339], ["N", 0.6667, 0.6667, 0.2339], ["N", 0.8333, 1.0, 0.2339], ["N", 0.6667, 0.1667, 0.2339], ["N", 0.8333, 0.5, 0.2339], ["N", 0.0, 0.8333, 0.2339], ["N", 1.0, 0.3333, 0.2339], ["H", 0.3333, 1.0, 0.2555], ["H", 0.1667, 0.1667, 0.2555], ["H", 0.3333, 0.5, 0.2555], ["H", 0.5, 0.8333, 0.2555], ["H", 0.6667, 0.6667, 0.2555], ["H", 0.6667, 0.1667, 0.2555], ["H", 0.8333, 0.5, 0.2555], ["H", 0.0, 0.8333, 0.2555], ["H", 1.0, 0.3333, 0.2555], ["O", 0.8518, 0.1476, 0.6365], ["O", 0.4509, 0.8623, 0.7456], ["O", 0.8943, 0.5955, 0.6923], ["Sn", 0.8169, 0.4904, 0.656], ["N", 0.6594, 0.3375, 0.9582], ["N", 0.4852, 0.6771, 0.9124], ["Sn", 0.8198, 0.693, 0.7155], ["Sn", 0.0026, 0.3383, 0.9355], ["N", 0.5859, 0.1544, 0.7454], ["Sn", 0.5394, 0.1611, 0.6546], ["Sn", 0.6198, 0.6528, 0.6565], ["N", 0.6726, 0.8449, 0.957], ["Sn", 0.8424, 0.0118, 0.9316], ["Sn", 0.0355, 0.2645, 0.7099], ["N", 0.3353, 0.6767, 0.9611], ["O", 0.2832, 0.1735, 0.7963], ["O", 0.8145, 0.8216, 0.8213], ["Sn", 0.6659, 0.6803, 0.933], ["Sn", 0.3353, 0.9085, 0.7203], ["Sn", 0.4319, 0.6984, 0.7714], ["N", 0.3599, 0.1758, 0.6396], ["O", 0.2131, 0.1591, 0.6858], ["O", 0.2902, 0.0293, 0.7455], ["Hf", 0.6092, 0.4919, 0.8691], ["O", 0.7278, 0.4897, 0.7361], ["Sn", 0.135, 0.0416, 0.7244], ["O", 0.0689, 0.1293, 0.8405], ["N", 0.6376, 0.8602, 0.7833], ["O", 0.6862, 0.8353, 0.6335], ["Sn", 0.4955, 0.8442, 0.9361], ["O", 0.6749, 0.3215, 0.6307], ["Sn", 0.0804, 0.2769, 0.871], ["O", 0.1623, 0.362, 0.9621], ["Sn", 0.8553, 0.9889, 0.6562], ["O", 0.0316, 0.8289, 0.8522], ["O", 0.8173, 0.6507, 0.7856], ["O", 0.7862, 0.1948, 0.7946], ["O", 0.4797, 0.488, 0.6864], ["O", 0.4467, 0.3396, 0.757], ["O", 0.958, 0.8685, 0.7383], ["O", 0.9894, 0.4986, 0.9605], ["O", 0.005, 0.6713, 0.9145], ["O", 0.3378, 0.1838, 0.961], ["O", 0.8389, 0.1748, 0.9598], ["O", 0.6908, 0.6969, 0.7456], ["Sn", 0.6172, 0.7661, 0.8251], ["Sn", 0.1374, 0.5186, 0.8261], ["Sn", 0.4499, 0.1755, 0.7758], ["N", 0.7638, 0.6157, 0.6358], ["O", 0.1761, 0.3298, 0.6321], ["N", 0.2462, 0.4589, 0.8562], ["Sn", 0.1787, 0.9949, 0.6579], ["O", 0.1362, 0.3613, 0.7945], ["Hf", 0.2676, 0.3416, 0.7682], ["O", 0.6637, 0.0159, 0.9148], ["N", 0.1367, 0.2146, 0.7389], ["O", 0.4677, 0.0219, 0.7973], ["O", 0.9404, 0.0558, 0.7797], ["O", 0.7701, 0.7872, 0.6844], ["O", 0.452, 0.312, 0.8597], ["O", 0.1617, 0.5116, 0.917], ["Sn", 0.3824, 0.6546, 0.8732], ["Sn", 0.1719, 0.8249, 0.88], ["O", 0.0526, 0.8752, 0.7971], ["O", 0.4321, 0.0049, 0.6847], ["Sn", 0.3627, 0.8517, 0.8268], ["O", 0.4633, 0.497, 0.6322], ["N", 0.9675, 0.5305, 0.8113], ["O", 0.8358, 0.3432, 0.916], ["O", 0.5624, 0.629, 0.8578], ["Hf", 0.3795, 0.8223, 0.6572], ["O", 0.6792, 0.3094, 0.683], ["Sn", 0.7336, 0.3224, 0.7242], ["O", 0.8493, 0.8427, 0.9146], ["Sn", 0.7885, 0.3498, 0.8231], ["N", 0.5152, 0.8386, 0.8491], ["N", 0.1431, 0.8228, 0.962], ["O", 0.3219, 0.8174, 0.9115], ["Sn", 0.8466, 0.8497, 0.7769], ["N", 0.3446, 0.5321, 0.745], ["O", 0.5012, 0.512, 0.961], ["Sn", 0.1283, 0.4678, 0.6496], ["N", 0.2896, 0.685, 0.7999], ["O", 0.9186, 0.3403, 0.7222], ["O", 0.2841, 0.7311, 0.6975], ["O", 0.3523, 0.3701, 0.9137], ["N", 0.1965, 0.4193, 0.6851], ["Sn", 0.3306, 0.5073, 0.9376], ["N", 0.0137, 0.9808, 0.637], ["Sn", 0.4796, 0.1548, 0.8668], ["Sn", 0.3698, 0.5899, 0.7044], ["O", 0.1592, 0.965, 0.9037], ["O", 0.1544, 0.9052, 0.6977], ["O", 0.8242, 0.6657, 0.9596], ["O", 0.5189, 0.0111, 0.9607], ["O", 0.2956, 0.6441, 0.6326], ["O", 0.913, 0.0775, 0.6943], ["O", 0.4922, 0.7283, 0.6747], ["Sn", 0.9297, 0.6892, 0.8213], ["N", 0.9933, 0.1864, 0.9094], ["O", 0.6282, 0.3489, 0.7954], ["O", 0.2104, 0.8472, 0.6376], ["O", 0.6625, 0.2148, 0.8518], ["N", 0.6625, 0.5108, 0.9125], ["N", 0.5181, 0.9903, 0.6346], ["Sn", 0.6272, 0.0335, 0.7724], ["N", 0.2188, 0.6981, 0.857], ["O", 0.52, 0.5873, 0.7958], ["N", 0.9545, 0.3054, 0.8418], ["O", 0.7651, 0.5272, 0.8449], ["N", 0.9794, 0.4947, 0.635], ["N", 0.3096, 0.9908, 0.8491], ["Hf", 0.6265, 0.5126, 0.7719], ["Sn", 0.0317, 0.8719, 0.9356], ["Sn", 0.9604, 0.1873, 0.8091], ["O", 0.5135, 0.1853, 0.9092], ["Sn", 0.1567, 0.0203, 0.8264], ["O", 0.9877, 0.0006, 0.9598], ["Sn", 0.8258, 0.5076, 0.9343], ["Sn", 0.6598, 0.1753, 0.9353], ["Sn", 0.3289, 0.335, 0.6603], ["Sn", 0.1714, 0.683, 0.9401], ["Sn", 0.4781, 0.324, 0.9357]]}, "definitions": "The barrier for holes is the channel's valence edge less the insulator's, and that for electrons is the insulator's conduction edge less the channel's. By our own rule, the glass's valence edge passes over one filled level for every 20 anions, which in oxides usually puts it 0.2 to 0.7 eV under the highest, and with nitrogen can put it further. Its conduction edge passes over up to as many empty levels that are spread over fewer than ten atoms.", "notes_on_the_results": {"known_limit": "Against 12 measured cases on GaN and SiC, ten of this method's conduction edges were within about 0.8 eV, as often high as low. MgO's was about 3 eV too low, and that of an oxide of Al and Ti 1.5 eV too high. So a change in the barrier for electrons between insulators was no better than predicting none. "}, "run_times": ["r²SCAN and HSE06 on the channel's crystal (4 atoms): 11 s on 16 vCPUs (Intel Xeon).", "melt, quench and vibrations of the glass with PET-MAD, 6 runs (112 atoms): 2,591 to 2,926 s each on 4 vCPUs (AMD EPYC).", "r²SCAN relaxation of the glass in the DFT code, 6 runs (112 atoms): 140 to 654 s each on 16 vCPUs (AMD EPYC, Intel Xeon).", "levels of the glass in the DFT code, once with HSE06 and twice with dielectric-dependent PBE0, 5 runs (112 atoms): 381 to 610 s each on 16 vCPUs (AMD EPYC, Intel Xeon).", "melt and quench of the insulator on the channel with PET-MAD, 10 runs (291 atoms): 1,044 to 2,365 s each on 16 vCPUs (AMD EPYC).", "r²SCAN relaxation of the stack in the DFT code, 10 runs (381 atoms): 440 to 945 s each on 16 vCPUs (AMD EPYC, Intel Xeon)."]}